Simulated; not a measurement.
{"formula": "Pt2Ag3", "space_group": "Pm", "property": "electric field gradients and quadrupole couplings", "method": {"name": "r²SCAN", "program": "dft", "known_error": "These runs use's own PAW data, which differ from the ground state's."}, "notes": ["The gradients are for atoms at rest. Vzz is the tensor's principal value of largest size. A site's number counts its element's sites in the structure's order.", "Spin–orbit coupling is left out, which can move the gradients at and beside Pt. In our tests it moved some heavy elements' by next to nothing, and Bi's in Bi₂Se₃ by over half."], "caution": "Some of these results are doubtful; see the notes after them.", "structure": {"cell": {"a": 7.064, "b": 2.806, "c": 8.559, "beta": 106.09}, "sites": [["Pt", "1a", 0, 0, 0], ["Pt", "1a", 0.1928, 0, 0.6072], ["Pt", "1a", 0.399, 0, 0.1835], ["Pt", "1b", 0.2868, 0.5, 0.8957], ["Ag", "1a", 0.5894, 0, 0.7965], ["Ag", "1a", 0.7944, 0, 0.3987], ["Ag", "1b", 0.1001, 0.5, 0.3019], ["Ag", "1b", 0.4869, 0.5, 0.4884], ["Ag", "1b", 0.7029, 0.5, 0.0956], ["Ag", "1b", 0.8878, 0.5, 0.7003]], "relaxed_in": "r²SCAN", "starting_structure": "a calculated one from the Alexandria database"}, "values": {"sites": {"Pt1": {"Vzz_1e21_V_per_m2": -1.66, "asymmetry": 0.98}, "Pt2": {"Vzz_1e21_V_per_m2": 1.05, "asymmetry": 0.45, "Vzz_axis": "at 38° to its shortest bond (to Pt)"}, "Pt3": {"Vzz_1e21_V_per_m2": -2.39, "asymmetry": 0.94, "Vzz_axis": "at 71° to its shortest bond (to Pt)"}, "Pt4": {"Vzz_1e21_V_per_m2": 4.86, "asymmetry": 0.75, "Vzz_axis": "along b (towards a neighbouring Pt)"}, "Ag1": {"Vzz_1e21_V_per_m2": -4.85, "asymmetry": 0.08}, "Ag2": {"Vzz_1e21_V_per_m2": -5.13, "asymmetry": 0.21}, "Ag3": {"Vzz_1e21_V_per_m2": -4.17, "asymmetry": 0.35}, "Ag4": {"Vzz_1e21_V_per_m2": -2.28, "asymmetry": 0.3}, "Ag5": {"Vzz_1e21_V_per_m2": -5.45, "asymmetry": 0.78}, "Ag6": {"Vzz_1e21_V_per_m2": -1.7, "asymmetry": 0.42}}}, "ground_state": {"method": "r²SCAN", "program": "dft", "energy_above_hull_meV_per_atom": 39, "magnetic_order": "none"}, "notes_on_the_results": {"notes": ["At Pt1, a coarser mesh of k-points changes the gradient by 17%.", "At Pt2, a coarser mesh of k-points changes the gradient by 8%.", "At Pt3, a coarser mesh of k-points changes the gradient by 7%.", "At Pt4, a coarser mesh of k-points changes the gradient by 12%.", "By Löwdin's projections in the DFT code, Pt1's d orbitals hold 9.20 electrons, and dxy + dx²−y² − (dxz + dyz)/2 − dz² is +0.02, with z along the axis of Vzz; Pt3's d orbitals hold 9.17 electrons, and dxy + dx²−y² − (dxz + dyz)/2 − dz² is −0.10, with z along the axis of Vzz; Pt4's d orbitals hold 9.04 electrons, and dxy + dx²−y² − (dxz + dyz)/2 − dz² is +0.13, with z along the axis of Vzz. These counts move charge from anions to cations, so they compare only between sites with like neighbours, and to about 0.03 electron. A positive imbalance makes Vzz more positive, but uneven p orbitals, which aren't counted, often outweigh it.", "The gradient at Pt1, Pt2, Pt3 and Pt4 is what is left of large parts that cancel.", "At Ag1, Ag2, Ag3, Ag4, Ag5 and Ag6, a coarser mesh of k-points may change the gradient by up to a quarter, or by 0.04 × 10²¹ V/m² where it is small.", "We haven't compared a gradient at Pt1, Pt2, Pt3 and Pt4 with measurement, so the known error doesn't cover it.", "Where the asymmetry is near 1, Vzz's sign and axis say little.", "The remaining notes are on the crystal's structure and ground state.", "Another structure of this formula, one from Alexandria in space group R-3m, lies 38 meV per atom below the crystal."]}, "run_times": {"this_property": ["r²SCAN single point with electric field gradients (10 atoms, 2,394 k-points): 83 s on 16 vCPUs (Intel Xeon).", "r²SCAN single point with electric field gradients on a coarser k-mesh as a check (10 atoms, 1,190 k-points): 34 s on 16 vCPUs (Intel Xeon).", "r²SCAN single point (10 atoms, 540 k-points): 40 s on 16 vCPUs (Intel Xeon).", "Together these used 42 vCPU-minutes."]}}